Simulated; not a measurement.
{"formula": "LiBaYO3", "space_group": "Cmcm", "property": "orbital make-up of the electronic states", "method": {"name": "r²SCAN, with Löwdin's projections of the states", "program": "our DFT code", "known_error": "In our tests on 61 crystals, our DFT code and VASP agreed within 0.05 eV on a centre and 1 point on a share nine times in ten, but another choice of orbitals often changes a share by 10 to 60% of itself, and typically moves a centre by 0.1 eV, or by 0.3 for an early metal's d and 0.7 for a metal's p."}, "notes": ["Our DFT code projects the states on free atoms' orbitals, made orthogonal by Löwdin's method, and our own script averages over energy, so counts and shares are approximate.", "A shell's centre is the mean energy of the middle 80% of its filled states, over all its element's atoms, and its marks are the means around their 10% and 90% points. Its count includes its share of the bonds, so a formally empty shell has one too.", "What a shell has below the lowest energy that is counted, as in the 2s bands of N, O and F, is left out, so its count can be short.", "Energies are from the valence-band top, and states are counted down to −12 eV, or −17 for Ba 5p. A shell may have gaps between its marks, so its centre is a mean and needn't be a level. Weight in a distant band can pull a mark far out, and the centre too.", "The shares of the highest filled and the lowest empty state are means over any states that are degenerate with them. Those within 0.3 eV can differ, since a flatter band nearby can outweigh that state.", "The rest of the states lies in shells that aren't named, such as most elements' outer s, or in no orbital, as between the atoms. Most metals' empty p shells aren't projected on, so their neighbours' counts and shares take in part of that weight.", "The empty d shell of Ba is projected on for the shares, and not for the counts.", "The d shells of Ba and Y are wide enough to take in part of the neighbours' states, so their weight in the filled states can be too high.", "These states are calculated without spin–orbit coupling, which would split Ba 5p.", "The remaining notes are on the crystal's structure and ground state.", "The gap in r²SCAN is typically 20 to 30% too narrow, by our tests."], "values": {"filled_shells": {"Ba 5p": {"electrons_per_atom": 5.9, "centre_eV": -10.81, "lower_mark_eV": -11.4, "upper_mark_eV": -10.2}, "Y 4d": {"electrons_per_atom": 1.3, "centre_eV": -1.78, "lower_mark_eV": -2.9, "upper_mark_eV": -0.9}, "O 2p": {"electrons_per_atom": 5.2, "centre_eV": -1.22, "lower_mark_eV": -2.3, "upper_mark_eV": -0.3}}, "shares_within_0.3_eV_of_the_valence_band_top_percent": {"O 2p": 93, "Ba 5d": 3, "Y 4d": 1, "the rest": 4}, "shares_within_0.3_eV_of_the_conduction_band_bottom_percent": {"Ba 5d": 68, "Y 4d": 26, "O 2p": 2, "the rest": 4}, "shares_of_the_highest_filled_state_percent": {"O 2p": 96, "Ba 5d": 1, "the rest": 3}, "shares_of_the_lowest_empty_state_percent": {"Ba 5d": 69, "Y 4d": 27, "O 2p": 1, "the rest": 3}}, "structure": {"cell": {"a": 3.493, "b": 11.557, "c": 8.696}, "sites": [["Li", "4c", 0, 0.4677, 0.25], ["Ba", "4c", 0, 0.7408, 0.25], ["Y", "4a", 0, 0, 0], ["O", "4c", 0, 0.056, 0.25], ["O", "8f", 0, 0.3802, 0.0668]], "relaxed_in": "r²SCAN", "starting_structure": "a calculated one from the Alexandria database"}, "ground_state": {"method": "r²SCAN", "program": "our DFT code", "energy_above_hull_meV_per_atom": 0, "magnetic_order": "none"}, "notes_on_the_results": {"notes": ["The highest energy at which Ba 5p holds most of the states is −10.13 eV, and the next band begins 7.30 eV above that."]}, "run_times": {"this_property": ["Our DFT code, r²SCAN single point with density of states, 2 runs (12 atoms, 192 k-points, 2,023-point k-mesh for the density of states): 10 to 28 s each on 16 vCPUs.", "Of these, the runs added for the analysis of the shells (methods run: r²SCAN) used 2.7 vCPU-minutes.", "Of these, the runs added for the analysis of the band edges (methods run: r²SCAN) used 7.5 vCPU-minutes.", "A calculation may also rest on runs that weren't added for it."]}}